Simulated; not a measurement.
{"formula": "Ta3N5", "space_group": "Cmcm", "property": "the electronic and static permittivities, Born charges and optical vibrations at Γ", "method": {"name": "the dielectric response, starting from the crystal as relaxed in RPBE", "program": "our DFT code", "run_in": "RPBE", "as_run": ["Our DFT code calculated the response to a field and the vibrations at Γ by perturbation theory in RPBE, for the relaxed crystal. The k-mesh may be coarse for the vibrations. It wasn't refined further, since a small error in their forces would change the static permittivity by under 4%."], "by_quantity": ["birefringence: RPBE, of the electrons alone, at long wavelengths; in size", "refractive index: RPBE, of the electrons alone, at long wavelengths"], "in_general": "Perturbation theory gives the electronic permittivity and, except in most magnets, the Born charges. Where it can't take the ground state's functional, another stands in. Harmonic vibrations give the ions' part. Against measurements, r²SCAN's electronic permittivity was typically 5% off (HSE06's 2%), at worst 31% high or 66% low, and the top frequency 3%. Across 120 crystals, r²SCAN's static permittivity was typically 4% off below 20, and 21% above. Our DFT code gives the electrons' response and force constants. A repeat uses VASP. Our own scripts take slopes where runs give only forces or Berry phases, impose symmetry and sum rules, find the modes, and apply Gonze and Lee's formulas."}, "notes": ["Our DFT code calculated the response to a field and the vibrations at Γ by perturbation theory in RPBE, for the relaxed crystal. The k-mesh may be coarse for the vibrations. It wasn't refined further, since a small error in their forces would change the static permittivity by under 4%."], "structure": {"cell": {"a": 3.92, "b": 10.356, "c": 10.396}, "sites": [["Ta", "4c", 0, 0.1976, 0.25], ["Ta", "8f", 0, 0.1333, 0.5593], ["N", "4c", 0, 0.7627, 0.25], ["N", "8f", 0, 0.0468, 0.119], ["N", "8f", 0, 0.3087, 0.0742]], "relaxed_in": "RPBE", "starting_structure": "a measured one from the Crystallography Open Database"}, "values": {"electronic_permittivity": 10.49, "static_permittivity": 51.8, "refractive_index": 3.239, "birefringence": 0.118, "lowest_optical_vibration_at_Γ_in_cm⁻¹": 80, "highest_vibration_at_Γ_without_the_longitudinal_shift_in_cm⁻¹": 851, "highest_vibration_at_Γ_with_the_longitudinal_shift_in_cm⁻¹": 903}, "notes_on_the_results": {"notes": ["Electronic permittivity ε∞, with the ions held: 10.82 along a, 10.60 along b and 10.06 along c, with a mean of 10.49. Well below the gap and above the vibrations, the mean gives a refractive index of 3.239, and the birefringence is 0.118.", "Born charges in e, as means over directions: Ta1 +7.58 (principal values +6.61, +7.34 and +8.80), Ta2 +6.89 (principal values +5.49, +7.20 and +7.97), N1 −4.43 (principal values −6.52, −4.10 and −2.66), N2 −4.06 (principal values −6.88, −4.26 and −1.04), N3 −4.41 (principal values −6.57, −3.61 and −3.05).", "Static permittivity, with the ions free and the cell held: 39.7 along a, 44.1 along b and 71.5 along c, with a mean of 51.8. Of the 41.3 that the ions add to the mean, 7.99 comes from the vibration at 424 cm⁻¹ (kinetic energy 95% N), 7.88 from that at 294 cm⁻¹ (90% N) and 7.45 from that at 244 cm⁻¹ (84% N and 16% Ta). The lowest vibration that adds 0.1 or more is at 80 cm⁻¹ (93% Ta), and adds 5.55. The polar vibrations' mean frequency, weighted by what each adds and taken over inverse squares, is 176 cm⁻¹.", "Optical vibrations at Γ, without the longitudinal shift, run from 80 to 851 cm⁻¹, and number 45. The lowest one's kinetic energy is 93% Ta, and the highest one's 100% N. With the field that a long polar wave brings, the highest frequency in any direction is 903 cm⁻¹."]}, "run_times": {"this_calculation": ["Our DFT code, RPBE DFPT Γ-point phonons, permittivity and Born charges with their ground state (16 atoms, 80 k-points, 605-point k-mesh for the density and further k-points of its own for the field's response): 67 s on 16 vCPUs (AMD EPYC)."]}}